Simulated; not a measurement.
{"formula": "Hg6As2ICl2", "space_group": "P-1", "property": "plasma frequency and Fermi velocity", "method": {"name": "r²SCAN+rVV10", "program": "The DFT code and BoltzTraP2 26.3.1", "known_error": "In our tests on 28 metals, its plasma frequencies missed the measured ones by 13% in the median and were mostly too high, most of all in the magnets Fe and FeSn, at 1.7 and 2.6 times the measured."}, "notes": ["BoltzTraP2 interpolated the bands from 2706 irreducible k-points. The sums over the Fermi surface are at 300 K, without spin–orbit coupling. The plasma frequency is Drude's, unscreened. All electrons are taken to have one mean free path λ, which isn't calculated. Correlations that make electrons heavier are left out."], "caution": "Some of these results are doubtful; see the notes after them.", "values": {"plasma_frequency_eV": 3.34, "rms_fermi_velocity_1e5_m_per_s": 13.5, "resistivity_times_mean_free_path_1e-16_ohm_m2": 62.1, "lowest_plasma_frequency_eV": 0.53, "highest_plasma_frequency_eV": 5.67, "resistivity_times_mean_free_path_along_best_axis_1e-16_ohm_m2": 21.9, "resistivity_times_mean_free_path_along_worst_axis_1e-16_ohm_m2": null}, "structure": {"cell": {"a": 4.996, "b": 8.104, "c": 8.977, "alpha": 113.2, "beta": 88.54, "gamma": 108.78}, "sites": [["Hg", "2i", 0.2292, 0.224, 0.3809], ["Hg", "2i", 0.2195, 0.564, 0.3964], ["Hg", "2i", 0.4504, 0.7821, 0.1264], ["As", "2i", 0.2817, 0.9119, 0.4025], ["I", "1a", 0, 0, 0], ["Cl", "2i", 0.2985, 0.5252, 0.8467]], "relaxed_in": "r²SCAN+rVV10", "starting_structure": "a calculated one from the Alexandria database"}, "ground_state": {"method": "r²SCAN+rVV10", "program": "dft", "energy_above_hull_meV_per_atom": 86, "magnetic_order": "none"}, "notes_on_the_results": {"notes": ["The plasma frequency is 5.67 eV along b, 1.01 at 5° from the normal to the bc plane and 0.53 at 2° from the normal to the ab plane, with a root mean square of 3.34. On their own k-mesh, these sums have 0.067 states per eV and atom at the Fermi level.", "The resistivity times λ is 21.9 × 10⁻¹⁶ Ω m² along b, 561 normal to the bc plane and 1100 at 7° from the normal to the ab plane, with a harmonic mean of 62.1. A product of over 999 isn't given as a value, since it is only rough, and the k-mesh's noise can make it far too low.", "Its free electrons move almost only along one direction. Such a metal often opens a gap by a Peierls distortion, which needs a larger cell or less symmetry than the relaxation allows.", "The remaining notes are on the crystal's structure and ground state.", "The crystal's relaxation moved far from the starting structure."]}, "run_times": {"this_property": ["r²SCAN+rVV10 single point with band energies, 8 runs (11 atoms, 160 k-points): from 27 s (bands at 146 k-points) to 3.9 min (bands at 1,353 k-points) on 16 vCPUs (Intel Xeon), summing to 10 min.", "BoltzTraP2, band interpolation and Boltzmann transport, 4 runs (11 atoms, 2 bands): from 3 s (146 irreducible k-points) to 32 s (2,706 irreducible k-points) on 4 vCPUs (AMD EPYC), summing to 43 s.", "Together these used 2.8 vCPU-hours."]}}